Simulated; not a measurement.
{"formula": "(NH4)2Mo4O13", "space_group": "P-1", "property": "electric field gradients and quadrupole couplings", "method": {"name": "r²SCAN+rVV10", "program": "dft", "known_error": "In our tests on 74 crystals, 83 quadrupole couplings of various elements lay typically 10% from the measured ones, and within 25% four times in five, though small ones can be far off."}, "notes": ["The gradients are for atoms at rest. Vzz is the tensor's principal value of largest size. A coupling is the size of eQVzz/h, for the isotope's tabulated quadrupole moment Q (Stone, IAEA, INDC(NDS)-0833, 2021). A site's number counts its element's sites in the structure's order.", "Our tests had no ²H, and no ¹⁴N in a molecule. Where water or a CH₃, NH₃ or NH₄ group turns, a measured coupling is an average, and can be far smaller.", "The remaining notes are on the crystal's structure and ground state.", "In a wide-gap oxide of Ti, V, Nb, Ta, Mo or W, the gap in r²SCAN+rVV10 is typically 0 to 15% below the measured edge of absorption, by our tests."], "caution": "Some of these results are doubtful; see the notes after them.", "values": {"sites": {"N1": {"Vzz_1e21_V_per_m2": -0.85, "asymmetry": 0.57, "Vzz_axis": "at 76° to the line to its nearest atom, an H", "isotope": "14N", "quadrupole_coupling_size_MHz": 0.421, "highest_NQR_line_MHz": 0.376}, "N2": {"Vzz_1e21_V_per_m2": -0.49, "asymmetry": 0.77, "Vzz_axis": "at 58° to the line to its nearest atom, an H", "isotope": "14N", "quadrupole_coupling_size_MHz": 0.243, "highest_NQR_line_MHz": 0.229}, "H1": {"Vzz_1e21_V_per_m2": 2.86, "asymmetry": 0.02, "isotope": "2H", "quadrupole_coupling_size_MHz": 0.197, "highest_NQR_line_MHz": 0.149}, "H2": {"Vzz_1e21_V_per_m2": 3.27, "asymmetry": 0.01, "isotope": "2H", "quadrupole_coupling_size_MHz": 0.226, "highest_NQR_line_MHz": 0.17}, "H3": {"Vzz_1e21_V_per_m2": 3.08, "asymmetry": 0.01, "isotope": "2H", "quadrupole_coupling_size_MHz": 0.213, "highest_NQR_line_MHz": 0.16}, "H4": {"Vzz_1e21_V_per_m2": 3.01, "asymmetry": 0.01, "isotope": "2H", "quadrupole_coupling_size_MHz": 0.208, "highest_NQR_line_MHz": 0.156}, "H5": {"Vzz_1e21_V_per_m2": 3.01, "asymmetry": 0.01, "isotope": "2H", "quadrupole_coupling_size_MHz": 0.208, "highest_NQR_line_MHz": 0.157}, "H6": {"Vzz_1e21_V_per_m2": 2.89, "asymmetry": 0.02, "isotope": "2H", "quadrupole_coupling_size_MHz": 0.2, "highest_NQR_line_MHz": 0.151}, "H7": {"Vzz_1e21_V_per_m2": 2.79, "asymmetry": 0.02, "isotope": "2H", "quadrupole_coupling_size_MHz": 0.193, "highest_NQR_line_MHz": 0.145}, "H8": {"Vzz_1e21_V_per_m2": 2.77, "asymmetry": 0.02, "isotope": "2H", "quadrupole_coupling_size_MHz": 0.191, "highest_NQR_line_MHz": 0.145}, "Mo1": {"Vzz_1e21_V_per_m2": 10.2, "asymmetry": 0.5, "isotope": "95Mo", "quadrupole_coupling_size_MHz": 5.4, "highest_NQR_line_MHz": 1.55}, "Mo2": {"Vzz_1e21_V_per_m2": -6.34, "asymmetry": 0.43, "isotope": "95Mo", "quadrupole_coupling_size_MHz": 3.37, "highest_NQR_line_MHz": 0.978}, "Mo3": {"Vzz_1e21_V_per_m2": 6.79, "asymmetry": 0.97, "isotope": "95Mo", "quadrupole_coupling_size_MHz": 3.61, "highest_NQR_line_MHz": 0.96}, "Mo4": {"Vzz_1e21_V_per_m2": 7.38, "asymmetry": 0.69, "isotope": "95Mo", "quadrupole_coupling_size_MHz": 3.92, "highest_NQR_line_MHz": 1.09}, "O1": {"Vzz_1e21_V_per_m2": 2.24, "asymmetry": 0.4, "isotope": "17O", "quadrupole_coupling_size_MHz": 1.39, "highest_NQR_line_MHz": 0.404}, "O2": {"Vzz_1e21_V_per_m2": 5.35, "asymmetry": 0.37, "isotope": "17O", "quadrupole_coupling_size_MHz": 3.31, "highest_NQR_line_MHz": 0.968}, "O3": {"Vzz_1e21_V_per_m2": 2.88, "asymmetry": 0.17, "isotope": "17O", "quadrupole_coupling_size_MHz": 1.78, "highest_NQR_line_MHz": 0.532}, "O4": {"Vzz_1e21_V_per_m2": 3.32, "asymmetry": 0.17, "isotope": "17O", "quadrupole_coupling_size_MHz": 2.05, "highest_NQR_line_MHz": 0.612}, "O5": {"Vzz_1e21_V_per_m2": 4.85, "asymmetry": 0.29, "isotope": "17O", "quadrupole_coupling_size_MHz": 3.0, "highest_NQR_line_MHz": 0.886}, "O6": {"Vzz_1e21_V_per_m2": -4.19, "asymmetry": 0.73, "isotope": "17O", "quadrupole_coupling_size_MHz": 2.6, "highest_NQR_line_MHz": 0.718}, "O7": {"Vzz_1e21_V_per_m2": 3.09, "asymmetry": 0.24, "isotope": "17O", "quadrupole_coupling_size_MHz": 1.91, "highest_NQR_line_MHz": 0.568}, "O8": {"Vzz_1e21_V_per_m2": -4.66, "asymmetry": 0.81, "isotope": "17O", "quadrupole_coupling_size_MHz": 2.89, "highest_NQR_line_MHz": 0.788}, "O9": {"Vzz_1e21_V_per_m2": 4.62, "asymmetry": 0.45, "isotope": "17O", "quadrupole_coupling_size_MHz": 2.86, "highest_NQR_line_MHz": 0.828}, "O10": {"Vzz_1e21_V_per_m2": 6.05, "asymmetry": 0.57, "isotope": "17O", "quadrupole_coupling_size_MHz": 3.75, "highest_NQR_line_MHz": 1.06}, "O11": {"Vzz_1e21_V_per_m2": 3.65, "asymmetry": 0.29, "isotope": "17O", "quadrupole_coupling_size_MHz": 2.26, "highest_NQR_line_MHz": 0.666}, "O12": {"Vzz_1e21_V_per_m2": 2.95, "asymmetry": 0.24, "isotope": "17O", "quadrupole_coupling_size_MHz": 1.83, "highest_NQR_line_MHz": 0.542}, "O13": {"Vzz_1e21_V_per_m2": 3.67, "asymmetry": 0.76, "isotope": "17O", "quadrupole_coupling_size_MHz": 2.27, "highest_NQR_line_MHz": 0.625}}}, "structure": {"cell": {"a": 8.222, "b": 8.239, "c": 10.104, "alpha": 104.18, "beta": 105.66, "gamma": 109.33}, "sites": [["N", "2i", 0.1268, 0.0743, 0.3178], ["N", "2i", 0.1825, 0.6439, 0.4206], ["H", "2i", 0.0522, 0.1392, 0.2723], ["H", "2i", 0.1125, 0.0756, 0.4152], ["H", "2i", 0.0797, 0.9409, 0.2475], ["H", "2i", 0.0861, 0.6116, 0.3182], ["H", "2i", 0.1485, 0.5327, 0.4531], ["H", "2i", 0.1824, 0.7557, 0.4934], ["H", "2i", 0.265, 0.146, 0.3361], ["H", "2i", 0.3125, 0.675, 0.4155], ["Mo", "2i", 0.2716, 0.4587, 0.9633], ["Mo", "2i", 0.2732, 0.854, 0.9504], ["Mo", "2i", 0.4188, 0.5071, 0.7047], ["Mo", "2i", 0.4404, 0.1181, 0.7236], ["O", "2i", 0.044, 0.3356, 0.8422], ["O", "2i", 0.0761, 0.7301, 0.7912], ["O", "2i", 0.1922, 0.3853, 0.5758], ["O", "2i", 0.2084, 0.9875, 0.6093], ["O", "2i", 0.2126, 0.9961, 0.0578], ["O", "2i", 0.2795, 0.6962, 0.07], ["O", "2i", 0.2928, 0.3801, 0.1088], ["O", "2i", 0.3738, 0.6422, 0.8589], ["O", "2i", 0.3978, 0.3494, 0.8662], ["O", "2i", 0.4294, 0.0192, 0.8825], ["O", "2i", 0.4434, 0.9891, 0.3497], ["O", "2i", 0.4774, 0.3382, 0.3651], ["O", "2i", 0.4968, 0.6854, 0.3462]], "relaxed_in": "r²SCAN+rVV10", "starting_structure": "a measured one from the Crystallography Open Database"}, "ground_state": {"method": "r²SCAN+rVV10", "program": "dft", "energy_above_hull_meV_per_atom": 0, "magnetic_order": "none"}, "notes_on_the_results": {"notes": ["By Löwdin's projections, N1's p orbital along the axis of Vzz holds 1.42 electrons, and the two across it 1.40 each on average; N2's p orbital along the axis of Vzz holds 1.42 electrons, and the two across it 1.40 each on average. These counts move charge from anions to cations, so they compare only between sites with like neighbours, and to about 0.03 electron. In our tests an imbalance of under 0.2 electron followed the gradient poorly.", "Where the asymmetry is near 1, Vzz's sign and axis say little."]}, "run_times": {"this_property": ["r²SCAN+rVV10 single point with electric field gradients (54 atoms, 80 k-points): 43 s on 16 vCPUs (AMD EPYC).", "r²SCAN+rVV10 single point (54 atoms, 80 k-points): 67 s on 16 vCPUs (AMD EPYC).", "Together these used 29 vCPU-minutes."]}}